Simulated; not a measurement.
{"formula": "TiCu2", "space_group": "I4/mmm", "property": "relaxed structure and formation energy", "method": {"name": "r²SCAN", "program": "dft", "known_error": "On alloys and other crystals with few anions or none in our tests, it missed measured formation enthalpies by 0.05 eV per atom and volumes by 1.5% on average. Its competing phases and elements may have used any of our builds. Put on one zero, their energies agreed within 0.13 meV per atom in nine of ten, but about one magnetic run in fifty ended in another state."}, "notes": ["A learned potential took the relaxation's first steps, and DFT finished it. No distortion of lower symmetry was looked for, except any that an order of spins or orbitals brings, so the crystal may be unstable against one.", "The hull is built from a list of measured and predicted phases of these elements, in the same method. Most of those were relaxed by a learned potential and then loosely by DFT, which in a few left the potential's cell as it was.", "In our tests the cohesive energies of 22 transition metals missed by 0.4 eV per atom on average, and a compound carries its elements' errors in proportion.", "The states at the Fermi level are averaged over about 0.1 eV.", "The formation energy is relative to ω-Ti (lower in r²SCAN than its usual form) and fcc Cu.", "r²SCAN can give a metal moments that are too large, or that the real one lacks, and can choose the wrong order."], "structure": {"cell": {"a": 3.131, "c": 8.075}, "sites": [["Ti", "2a", 0, 0, 0], ["Cu", "4e", 0, 0, 0.3264]], "relaxed_in": "r²SCAN", "before_relaxation": {"source": "a calculated one from the Alexandria database", "space_group": "I4/mmm", "cell": {"a": 3.172, "c": 8.078}, "sites": [["Ti", "2a", 0, 0, 0], ["Cu", "4e", 0, 0, 0.3277]]}}, "values": {"formation_energy_eV_per_atom": -0.117, "energy_above_hull_meV_per_atom": 11, "cohesive_energy_eV_per_atom": 4.28, "band_gap_eV": 0.0, "states_at_fermi_level_per_eV_per_atom": 0.3, "unenhanced_sommerfeld_coefficient_mJ_per_K2_per_mol_of_atoms": 0.72, "density_g_per_cm3": 7.34, "volume_Å3_per_atom": 13.19, "magnetic_order": "antiferromagnetic", "kind_of_order_is_decided_in_this_method": true, "net_moment_μB_per_formula_unit": 0.0, "dimensions_of_bonding": 3, "is_polar": false, "nearest_neighbours_Å": {"Cu–Cu": 2.53, "Ti–Cu": 2.62}, "neighbours": {"Ti": "10 Cu (8 at 2.62 and 2 at 2.64 Å) and 4 Ti at 3.13 Å", "Cu": "5 Cu (4 at 2.53 and 1 at 2.80 Å) and 5 Ti (4 at 2.62 and 1 at 2.64 Å)"}, "lowest_mixture_of_other_formulas": [{"formula": "Ti2Cu3", "space_group": "P4/nmm", "share_of_atoms": 0.667, "formation_energy_eV_per_atom": -0.135, "structure_is_from": "the Materials Project"}, {"formula": "TiCu4", "space_group": "Pnma", "share_of_atoms": 0.333, "formation_energy_eV_per_atom": -0.091, "structure_is_from": "the Materials Project"}], "energy_above_that_mixture_meV_per_atom": 3}, "notes_on_the_results": {"notes": ["The crystal lies 11 meV per atom above another structure of this formula, one from the Materials Project in space group Cmcm. That structure has a formation energy of −0.129 eV per atom and 13.1 Å³ per atom, and is listed with 6 atoms in its primitive cell. On its own mesh of k-points, that structure's gap is zero in r²SCAN. The Materials Project or the COD lists a sample in that space group.", "The relaxed crystal is itself among the listed phases, one built by analogy with a form of TiAu₂."]}, "run_times": {"relaxation_and_ground_state": ["The learned potential PET-MAD, first guess at the structure, which DFT may not use (3 atoms): 13 s on 4 vCPUs (AMD EPYC).", "r²SCAN single point, 6 runs: from 5 s (3 atoms, 200 k-points, spin-polarised) to 21 s (6 atoms, 512 k-points, spin-polarised, light settings) on 4 vCPUs (Intel Xeon), summing to 54 s.", "r²SCAN single point (6 atoms, 2,700 k-points, spin-polarised): 12 s on 16 vCPUs (Intel Xeon).", "r²SCAN relaxation (3 atoms, 972 k-points, spin-polarised, 5 steps): 13 s on 4 vCPUs (Intel Xeon).", "r²SCAN relaxation, 2 runs (spin-polarised, 5 steps): 9 s (3 atoms, 5,400 k-points) and 14 s (6 atoms, 2,700 k-points) on 16 vCPUs (AMD EPYC).", "r²SCAN single point (6 atoms, 432 k-points, spin-polarised, light settings): 33 s on 4 vCPUs (Intel Xeon).", "r²SCAN single point with band energies (6 atoms, 2,700 k-points, bands at 256 k-points, spin-polarised): 15 s on 16 vCPUs (AMD EPYC).", "Together these used 21 vCPU-minutes."]}}